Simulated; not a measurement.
{"formula": "Mn3Pd2Au6", "space_group": "C2/m", "property": "Bader charges", "method": {"name": "r²SCAN, with Bader's analysis of the density", "program": "our DFT code", "known_error": "In our tests on over 100 crystals, our DFT code's and VASP's mean charges of an element differed by 0.01 e in the median, and by about 0.3 e at most, in perchlorates, where our DFT code's match a calculation with all the electrons."}, "notes": ["Sites are numbered by element in the order of the structure's list, and are given only where an element's atoms differ by 0.05 e or more.", "A Bader charge is not an oxidation state: in a salt it's usually smaller, and in an alloy it also counts how the atoms share the space.", "Our own script averages the atoms' charges, and gives any maximum of the density on a bond between two like atoms of a non-metal or metalloid to those atoms.", "Electrons between the atoms, as in an electride, count as an atom's unless the density has a maximum there.", "The values leave out spin–orbit coupling.", "The remaining notes are on the crystal's structure and ground state.", "r²SCAN can give a metal moments that are too large, or that the real one lacks, and can choose the wrong order."], "values": {"mean_charges_e": {"Mn": 1.06, "Pd": -0.12, "Au": -0.49}, "charges_of_unlike_sites_e": {"Au1": -0.45, "Au2": -0.5, "Au3": -0.51}, "mean_basin_volumes_Å3": {"Mn": 10.9, "Pd": 15.9, "Au": 20.8}}, "structure": {"cell": {"a": 12.208, "b": 4.753, "c": 7.32, "beta": 116.9}, "sites": [["Mn", "2a", 0, 0, 0], ["Mn", "4i", 0.3295, 0, 0.6756], ["Pd", "4i", 0.1728, 0, 0.8485], ["Au", "4i", 0.0812, 0, 0.4174], ["Au", "4i", 0.2627, 0, 0.2743], ["Au", "4i", 0.4278, 0, 0.1065]], "relaxed_in": "r²SCAN", "starting_structure": "a calculated one from the Alexandria database"}, "ground_state": {"method": "r²SCAN", "program": "our DFT code", "energy_above_hull_meV_per_atom": 82, "magnetic_order": "ferromagnetic"}, "notes_on_the_results": {"notes": ["The remaining notes are on the crystal's structure and ground state.", "The crystal's relaxation began in space group P-1 with 11 atoms in the primitive cell, and ended within 0.03 Å of the higher symmetry of space group C2/m."]}, "run_times": {"this_property": ["Our DFT code, r²SCAN single point with Bader charges (11 atoms, 560 k-points, spin-polarised): 4.3 min on 16 vCPUs (Intel Xeon)."]}}